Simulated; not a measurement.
{"formula": "Bi2(SO4)(TeO3)2", "space_group": "C2/c", "property": "band gap", "method": {"name": "HSE06, without phonons or spin–orbit coupling, but for the values that name the coupling", "program": "dft", "known_error": "In our tests on 56 compounds of Tl, Pb or Bi, HSE06 without spin–orbit coupling missed the measured gap by 0.5 eV on average, and was usually too wide."}, "notes": ["HSE06's band edges were sought on its k-mesh, at points where the ground state's bands lie at or near their edges, and where its own levels pointed to a narrower gap. So a place that symmetry doesn't fix is usually taken from those bands, and is only rough.", "The change that spin–orbit coupling makes to the gap is from HSE06 made self-consistent with it.", "In our tests on 16 gaps under 4 eV, HSE06 with the coupling was 0.2 eV narrower than measured on average, and it can be 1 eV narrower in an ionic crystal.", "Coordinates of k are in the reciprocal axes of the conventional cell."], "values": {"band_gap_eV": 4.94, "gap_type": "indirect", "valence_top_at": "Γ", "conduction_bottom_at": "near k = (1, 0.33, 0)", "least_direct_gap_eV": 5.03, "least_direct_gap_at": "Γ", "band_gap_with_spin_orbit_eV": 4.53, "least_direct_gap_with_spin_orbit_eV": 4.59}, "structure": {"cell": {"a": 15.829, "b": 7.563, "c": 8.117, "beta": 112.79}, "sites": [["Bi", "8f", 0.1814, 0.1479, 0.1436], ["Te", "8f", 0.1139, 0.4263, 0.4647], ["S", "4e", 0, 0.8979, 0.25], ["O", "8f", 0.0128, 0.214, 0.9083], ["O", "8f", 0.0833, 0.0093, 0.2988], ["O", "8f", 0.1244, 0.3703, 0.2461], ["O", "8f", 0.1957, 0.2665, 0.6218], ["O", "8f", 0.2013, 0.3879, 0.0056]], "relaxed_in": "r²SCAN", "starting_structure": "a calculated one from the Materials Cloud three-dimensional crystals database, as copied in the data set Massive Atomic Diversity"}, "ground_state": {"method": "r²SCAN", "program": "dft", "energy_above_hull_meV_per_atom": 0, "band_gap_eV": 4.05, "band_gap_with_spin_orbit_eV": 3.67, "magnetic_order": "none"}, "run_times": {"this_property": ["HSE06 single point with band energies, 2 runs (30 atoms): 29 s (12 k-points, bands at 1 k-point) and 44 s (16 k-points, bands at 2 k-points) on 16 vCPUs (AMD EPYC).", "HSE06+SOC single point with band energies (30 atoms, 12 k-points, bands at 1 k-point): 2.5 min on 32 vCPUs (AMD EPYC).", "Together these used 1.7 vCPU-hours."]}}